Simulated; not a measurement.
{"formula": "Pu2Br5", "space_group": "P2_1/m", "property": "plasma frequency and Fermi velocity", "method": {"name": "r²SCAN+rVV10", "program": "The DFT code and BoltzTraP2 26.3.1", "known_error": "In our tests on 28 metals, its plasma frequencies missed the measured ones by 13% in the median and were mostly too high, most of all in the magnets Fe and FeSn, at 1.7 and 2.6 times the measured."}, "notes": ["BoltzTraP2 interpolated the bands from 349 irreducible k-points. The sums over the Fermi surface are at 300 K, without spin–orbit coupling. The plasma frequency is Drude's, unscreened. All electrons are taken to have one mean free path λ, which isn't calculated. Correlations that make electrons heavier are left out.", "In reality an actinide's 5f bands are much changed by spin–orbit coupling and by correlation, which are left out, so these figures are only a rough guide wherever those bands reach the Fermi level.", "These are the figures of the magnetic order that is given, and can change much with that order.", "The remaining notes are on the crystal's structure and ground state.", "A partly filled 5f shell has several states in r²SCAN, and a calculation can end in one that is up to 0.1 eV per atom above the lowest, with another gap and another ranking of the magnetic orders. In our tests, r²SCAN's volumes for metals with moments on plutonium ran from 6% too small to 10% too large. In our tests, r²SCAN put plutonium's dihalides, Pu₂Cl₅ and Pu₂Br₅ 50 to 150 meV per atom below mixtures of the metal and the trihalide. That is doubtful, since a study of the phase diagram of Pu and PuCl₃ found no lower chloride (Los Alamos report LADC-5728).", "The ground state's moments on plutonium are the spins alone, without the orbital moments that spin–orbit coupling brings. The real moments on plutonium, and their order, may be quite different, and in many such metals they vanish.", "DFT can miss strong correlation in the 5f bands of plutonium, so the real states at the Fermi level may be quite different.", "Without a U, r²SCAN+rVV10 can turn an insulating oxide or halide with moments into a metal.", "r²SCAN+rVV10 can give a metal moments that are too large, or that the real one lacks, and can choose the wrong order."], "caution": "Some of these results are doubtful; see the notes after them.", "structure": {"cell": {"a": 7.736, "b": 4.187, "c": 13.494, "beta": 88.75}, "sites": [["Pu", "2e", 0.0643, 0.25, 0.1531], ["Pu", "2e", 0.5585, 0.25, 0.6553], ["Br", "2e", 0.1683, 0.25, 0.7715], ["Br", "2e", 0.1535, 0.25, 0.3701], ["Br", "2e", 0.45, 0.25, 0.1791], ["Br", "2e", 0.6657, 0.25, 0.4354], ["Br", "2e", 0.8027, 0.25, 0.9856]], "relaxed_in": "r²SCAN+rVV10", "starting_structure": "a guess, made by putting other elements into another crystal's structure, and relaxing or resizing it with learned potentials"}, "values": {"plasma_frequency_eV": 0.41, "rms_fermi_velocity_1e5_m_per_s": 0.47, "resistivity_times_mean_free_path_1e-16_ohm_m2": 160, "lowest_plasma_frequency_eV": 0.1, "highest_plasma_frequency_eV": 0.61, "resistivity_times_mean_free_path_along_best_axis_1e-16_ohm_m2": 80.6, "resistivity_times_mean_free_path_along_worst_axis_1e-16_ohm_m2": null, "spin_polarisation_of_current_percent": 100}, "ground_state": {"method": "r²SCAN+rVV10", "program": "dft", "energy_above_hull_meV_per_atom": 0, "magnetic_order": "ferromagnetic"}, "notes_on_the_results": {"notes": ["The plasma frequency is 0.61 eV along b, 0.36 at 2° from [101] and 0.10 at 28° from [10−1], with a root mean square of 0.41.", "The resistivity times λ is 80.6 × 10⁻¹⁶ Ω m² along b, 179 at 4° from [101] and 1300 at 26° from [10−1], with a harmonic mean of 160. A product of over 999 isn't given as a value, since it is only rough, and the k-mesh's noise can make it far too low.", "The mean plasma frequency is 0.41 eV for the majority spin and 0.00 eV for the minority spin, which add in squares. In these sums the two spins have 0.92 and 0.00 states per eV and atom. With one relaxation time, the current's spin polarisation is 100%, in favour of the majority spin.", "A plasma frequency under 0.2 eV may be mostly the k-mesh's noise.", "The remaining notes are on the crystal's structure and ground state.", "The crystal's strongest bonds, judged by their lengths, formed layers before its relaxation, and now form a three-dimensional network.", "Spin–orbit coupling takes the ground state's density of states at the Fermi level from 0.86 to 1.19 per eV per atom. So large a change may come from a sharp peak, and is then unreliable."]}, "run_times": {"this_property": ["r²SCAN+rVV10 single point with band energies, 5 runs (14 atoms, 224 k-points, spin-polarised): from 4.2 min (bands at 320 k-points) to 5.0 min (bands at 349 k-points) on 16 vCPUs, summing to 23 min.", "BoltzTraP2, band interpolation and Boltzmann transport, 3 runs (14 atoms, 12 bands): from 3 s (55 irreducible k-points) to 3 s (349 irreducible k-points) on 4 vCPUs (Intel Xeon), summing to 9 s.", "Together these used 6.2 vCPU-hours."]}}